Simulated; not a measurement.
{"reaction": "Zr(OH)4 → Zr(OH)3 + OH", "what": "Loss of OH from tetrahydroxozirconium as a radical, in the gas", "ligands": {"OH": "hydroxo"}, "about": "Each species is calculated as one uncharged molecule in vacuum, in its lowest form found, whatever its form in a real solid, liquid or vapour. Molecules are chosen to fill series, and some have never been made.", "series": ["Loss of OH from M(OH)4 as a radical, in the gas", "Loss of X from Zr(OH)3X as a radical, in the gas", "Loss of X from ZrX4 as a radical, in the gas", "Loss of OH from Zr(OH)3Z as a radical, in the gas", "Loss of OH from Zr(OH)Z3 as a radical, in the gas", "Loss of OH from Zr(OH)ₙF₄₋ₙ as a radical, in the gas", "Loss of OH from Zr(OH)ₙ(NMe2)₄₋ₙ as a radical, in the gas", "Loss of OH from Zr(OH)ₙCl₄₋ₙ as a radical, in the gas", "Loss of OH from Zr(OH)ₙCp₄₋ₙ as a radical, in the gas", "Loss of OH from Zr(OH)ₙ as a radical, in the gas"], "method": {"program": "The DFT code, in Gaussian basis sets, with all electrons and scalar relativity (X2C).", "structures": "Shapes, conformers and spins were searched with the learned potential OrbMol-v2. The lowest few of each spin were then relaxed in PBE0-D3(BJ), which also gave the harmonic vibrations. That used x2c-TZVPPall on C and H, and the energies' basis on other atoms.", "energies": "Single points on those structures, each with a search for lower electronic states, in x2c-TZVPPall (quadruple zeta from K on) with added diffuse functions, and with no counterpoise correction. Open shells are unrestricted, and so is a singlet where that lowers it. Each species has the spin that is lowest in ωB97M-V, which is the main method. ωB97M(2) is a double hybrid. Its second-order term can fail badly for a partly filled d shell, above all in the first row.", "CCSD(T)": "On restricted Hartree–Fock orbitals, in x2c-TZVPPall, plus MP2's change on going to x2c-QZVPPall with added diffuse functions. Hf to Hg instead have cc-pwCVTZ-PP and cc-pwCVQZ-PP, with core potentials. The valence is correlated, with any shells just under it, and the rest is frozen. It isn't extrapolated to a complete basis.", "thermal_terms": "An ideal gas at 1 bar, of rigid rotors with PBE0-D3(BJ)'s unscaled harmonic vibrations. The entropy of modes under about 100 cm⁻¹ is damped by Grimme's formula. Only one conformer counts, so entropies and free energies of floppy molecules are rough. All the methods share these terms, and the spin–orbit shift.", "charges_and_bond_orders": "Intrinsic charges and spin populations come from the DFT code's own form of intrinsic atomic orbitals, and bond orders are Wiberg–Mayer indices in similar orbitals.", "spin_orbit_coupling": "Its shift is that of self-consistent two-component PBE0, in a triple-zeta basis with spin–orbit core potentials on heavy atoms. A light degenerate radical has its first-order lowering instead, and a free F, Cl or Br atom has its hydride's shift plus that lowering (an atom's from the DFT code's built-in PBE atom)."}, "check_against_measurements": "This reaction counts as unchecked, as the check had too few cases like it. On 30 measured transition metals' bond enthalpies (nearly all to F, Cl or methyl, and none of them to Zr or Hf), ωB97M-V is off by a mean of 18 kJ/mol (4.8%), and passes the marks that were set beforehand.", "check_of_the_search": "Of 139 random reactions that were searched again, with 2.5 times the effort and other random starts, 0 of 263 species and 2 of 32 saddles came out over 4 kJ/mol lower. The largest fall in a barrier was 41 kJ/mol (13%). The reaction enthalpies moved by a mean of 0.1 kJ/mol (0.04%). That leaves out 1 whose repeat hadn't ended.", "products_less_reactants": {"enthalpy_at_298_K_kJ_per_mol": {"ωB97M-V": 519.2, "PBE0-D3(BJ)": 504.3, "r²SCAN-D4": 506.3, "ωB97M(2)": 517.5, "CCSD(T)": 517.1}, "agreement": "The 5 values agree on its sign. They span 15 kJ/mol, or 3% of ωB97M-V's.", "its_parts_kJ_per_mol": {"ωB97M-V electronic energy": 526.2, "spin–orbit shift": -0.9, "PBE0-D3(BJ) zero-point energy": -7.6, "heating to 298 K": 1.5}, "PBE0-D3(BJ)_entropy_at_298_K_J_per_mol_K": 125, "ωB97M-V_Gibbs_energy_at_1_bar_kJ_per_mol": {"298 K": 482, "500 K": 457, "700 K": 433}, "D3(BJ)_dispersion's_part_of_PBE0's_value_kJ_per_mol": 3.9}, "the_broken_bond_in_PBE0-D3(BJ)": {"ligand": "OH", "distances_Å": {"Zr–O": 1.932}, "bond_order": 0.97, "relaxed_force_constant_N_per_m": 270, "ligand's_intrinsic_charge_e": -0.42, "ligand's_Bader_charge_e": -0.68, "electronic_energy_to_part_the_unrelaxed_fragments_kJ_per_mol": 543, "their_relaxation_afterwards_kJ_per_mol": {"the rest": -31, "the ligand": -1}}, "ceilings_on_the_rate": {"method": "A rough ceiling, as no path was searched: the equilibrium constant, times the rate at which the two products would rejoin if every collision of hard spheres 5 Å across did so, and at most kT/h. A barrier to rejoining, a change of spin or the need to line up makes the real rate lower, perhaps by powers of ten. It's the forward rate alone, in the high-pressure limit, so a small molecule at a reactor's pressure can be far slower, and a surface far faster. The rates aren't checked against measurements, and an error of 10 kJ/mol changes one 8-fold at 300 °C. The methods share their entropies, whose error can be tenfold too, and isn't in the spread.", "200 °C": {"log10_of_the_rate_per_s": {"ωB97M-V": -40.8, "PBE0-D3(BJ)": -39.2, "r²SCAN-D4": -39.4, "ωB97M(2)": -40.6, "CCSD(T)": -40.6}, "spread_across_methods_in_powers_of_ten": 1.6, "in_ωB97M-V": {"set_by": "the products' parting", "ΔH_kJ_per_mol": 518, "log10_of_the_prefactor_of_exp(−ΔH/RT)_per_s": 16.3}}, "300 °C": {"log10_of_the_rate_per_s": {"ωB97M-V": -30.9, "PBE0-D3(BJ)": -29.5, "r²SCAN-D4": -29.7, "ωB97M(2)": -30.7, "CCSD(T)": -30.7}, "spread_across_methods_in_powers_of_ten": 1.4, "in_ωB97M-V": {"set_by": "the products' parting", "ΔH_kJ_per_mol": 517, "log10_of_the_prefactor_of_exp(−ΔH/RT)_per_s": 16.2}}, "400 °C": {"log10_of_the_rate_per_s": {"ωB97M-V": -23.9, "PBE0-D3(BJ)": -22.8, "r²SCAN-D4": -22.9, "ωB97M(2)": -23.8, "CCSD(T)": -23.8}, "spread_across_methods_in_powers_of_ten": 1.2, "in_ωB97M-V": {"set_by": "the products' parting", "ΔH_kJ_per_mol": 515, "log10_of_the_prefactor_of_exp(−ΔH/RT)_per_s": 16.1}}}, "species": [{"species": "Zr(OH)4", "name": "tetrahydroxozirconium", "formula": "H4O4Zr", "spin": "singlet", "starts_relaxed": {"by the learned potential": 32, "by DFT, until clearly higher": 1}, "in_PBE0-D3(BJ)": {"bonds_to_the_centre": [{"ligand": "OH", "count": 4, "distances_Å": {"Zr–O": 1.932}, "bond_order": 0.97, "relaxed_force_constant_N_per_m": 270, "ligand's_intrinsic_charge_e": -0.42}], "angles_degrees": {"O–Zr–O": [109, 110]}, "centre's_charge_e": {"intrinsic": 1.7, "Bader": 2.7}, "dipole_moment_D": 0.04, "highest_filled_level_eV": -8.63, "orbital_gap_eV": 8.21, "zero_point_energy_kJ_per_mol": 126.1, "entropy_at_298_K_J_per_mol_K": 417, "strongest_harmonic_infrared_bands_[cm⁻¹,km/mol]": [[111, 352], [196, 170], [254, 527], [687, 718], [4016, 780]], "atoms_Å": "Zr 0.000 0.000 0.000; O -1.913 0.158 -0.214; H -2.768 0.555 -0.087; O 0.703 1.639 0.742; H 1.236 2.159 1.334; O 0.392 -1.468 1.193; H 0.695 -2.342 1.414; O 0.820 -0.328 -1.718; H 0.859 -0.366 -2.667"}}, {"species": "Zr(OH)3", "name": "trihydroxozirconium", "formula": "H3O3Zr", "spin": "doublet", "⟨S²⟩_in_ωB97M-V": 0.751, "starts_relaxed": {"by the learned potential": 32, "by DFT, until clearly higher": 5}, "in_PBE0-D3(BJ)": {"bonds_to_the_centre": [{"ligand": "OH", "count": 3, "distances_Å": {"Zr–O": 1.923}, "bond_order": 1.01, "relaxed_force_constant_N_per_m": 387, "ligand's_intrinsic_charge_e": -0.42}], "angles_degrees": {"O–Zr–O": [120]}, "centre's_charge_e": {"intrinsic": 1.25, "Bader": 2.1}, "centre's_intrinsic_spin_population": 1.04, "dipole_moment_D": 0.01, "highest_filled_level_eV": -4.51, "orbital_gap_eV": 3.31, "zero_point_energy_kJ_per_mol": 96.0, "entropy_at_298_K_J_per_mol_K": 359, "strongest_harmonic_infrared_bands_[cm⁻¹,km/mol]": [[154, 13], [233, 428], [363, 221], [696, 465], [4019, 615]], "atoms_Å": "Zr 0.000 0.000 0.000; O -0.279 -1.059 1.581; H -0.415 -1.584 2.361; O 1.182 -0.627 -1.381; H 1.764 -0.930 -2.069; O -0.905 1.685 -0.200; H -1.354 2.517 -0.297"}}, {"species": "OH", "name": "hydroxyl radical", "formula": "HO", "smiles": "[OH]", "spin": "doublet", "⟨S²⟩_in_ωB97M-V": 0.753}], "run_times": ["search over shapes, conformers and spins, with the learned potential OrbMol-v2, 3 runs (2 to 9 atoms): 14 to 42 s each on 4 vCPUs (AMD EPYC, Intel Xeon).", "PBE0-D3(BJ) relaxations and vibrations, in the DFT code, 3 runs (2 to 9 atoms): 5 to 510 s each on 4 vCPUs (AMD EPYC).", "single points in four functionals, with PBE0's charges and bond orders, in the DFT code, 3 runs (2 to 9 atoms): 8 to 117 s each on 4 vCPUs (AMD EPYC).", "PBE0 single points without and with spin–orbit coupling, in the DFT code, 3 runs (2 to 9 atoms): 4 to 39 s each on 4 vCPUs (AMD EPYC).", "CCSD(T) in a triple-zeta basis, and MP2 in a quadruple-zeta one, in the DFT code (9 atoms): 35 s on 16 vCPUs (AMD EPYC).", "CCSD(T) in a triple-zeta basis, and MP2 in a quadruple-zeta one, in the DFT code (7 atoms): 132 s on 8 vCPUs (AMD EPYC).", "CCSD(T) in a triple-zeta basis, and MP2 in a quadruple-zeta one, in the DFT code (2 atoms): 3 s on 4 vCPUs (AMD EPYC).", "PBE0-D3(BJ) single points of the two unrelaxed fragments, in the DFT code (7 atoms): 14 s on 4 vCPUs (AMD EPYC)."]}